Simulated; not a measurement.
{"guest": "H", "face": "tetragonal MoSi₂(110)", "about": "H on the face and between the atoms under it. That bears on whether it gathers at the face of a growing film of MoSi2, or is buried in it. The face was cut from the crystal with a = 3.22, c = 7.87 Å, with Mo and Si outermost.", "coverage": "1 H atom in the cell, or 1.9 on each nm²", "method": "Plane-wave PAW DFT in VASP 6.6.1, with its usual datasets at 450 eV. rev-vdW-DF2 made the structures, from the proposals of the learned potential PET-MAD. RPBE, BEEF-vdW and r²SCAN+rVV10 are single points on those, with all lengths scaled to each one's own lattice. The face is an ideal one, in a small cell with no other defect, and energies are electronic unless they say otherwise. The slab is Mo18Si36, 11.4 Å thick with its lowest 18 atoms held, in a cell of 0.54 nm² by 24.9 Å. Its k-mesh is 3×3 for structures and 5×5 for energies, which are extrapolated from a Gaussian smearing of 0.2 eV, and have a dipole correction. The slab's runs have no spin, and each state was tested for a magnet from one start in rev-vdW-DF2. Against rev-vdW-DF2's, lengths are +0.5% in RPBE, +0.0% in BEEF-vdW, -0.5% in r²SCAN+rVV10. A depth is measured from the surface that a ball of radius 4 Å traces as it rolls over the film's nuclei. An atom is on the face where that is negative, shallow down to 2.15 Å, and deep from there to 4.3 Å.", "search": "PET-MAD relaxed 224 starts of the atom, on the face and under it, and found 13 minima that leave the other atoms on their sites. DFT relaxed the lowest few of each zone, and also started in up to three shallow holes where PET-MAD has no minimum. A zone's state is the lowest that ended there. Any structure in which whole planes of the film had slid was set aside, even if lower, since these values are for the unfaulted film. PET-MAD then tried 30 bands between near minima, and 48 pushes of the atom. A top is the highest saddle that DFT converged on the lowest route that was found between two states, and was followed down on both sides. A route may begin at any site on the face whose depth is less than −0.8 Å, since moves along the face are taken to be easier. A lower state or route may exist, and a hop this near the face needn't have the bulk's barrier.", "known_errors": ["Our check against measurements, mostly quoted ones, had only lone atoms in pure metals, with no halogen and only two on a lattice site. It added the interstitials' zero-point energies. For the deepest H's energy against the enthalpy of solution in the bulk, in 14 cases (H), rev-vdW-DF2 was off by a mean 0.11 eV (24% of their mean size), and by 21% in the changes between them, which met our mark. The first figure is 42% in RPBE, 52% in BEEF-vdW and 23% in r²SCAN+rVV10. For the face's state against the deepest, beside the enthalpy of segregation, in 15 cases (C, S, Si and H), rev-vdW-DF2 was off by a mean 0.29 eV (23% of their mean size), and by 56% in the changes between them, which missed our mark. The first figure is 25% in RPBE, 25% in BEEF-vdW and 30% in r²SCAN+rVV10. Those on a lattice site were off by 0.70 eV (50%) and 0.75 eV (79%), against measurements that we had marked beforehand as weak.", "For the barriers against measured ones, most of which are of diffusion in the bulk and were set beside the inner hop's, in 15 cases (C, H, N and O), rev-vdW-DF2 was off by a mean 0.24 eV (18% of their mean size), and by 34% in the changes between them, which missed our mark. The first figure is 17% in RPBE, 19% in BEEF-vdW and 19% in r²SCAN+rVV10.", "In random samples, the differences between a case's states and tops moved by a mean 0.01 eV (1% of their mean size) and at most 0.10 eV, in 174 cases, with two more k-points each way in rev-vdW-DF2. Lone atoms' formation energies then moved by a mean 0.01 eV (1% of their mean size) and at most 0.14 eV, in 171 cases. The Bader charges' grid wasn't tested.", "Our DFT code, a second code with its own datasets, differed on the energies between states and tops by a mean 0.02 eV (1% of their mean size) and at most 0.14 eV, in 122 cases, and in r²SCAN+rVV10 by a mean 0.02 eV (1% of their mean size) and at most 0.15 eV, in 122 cases. It didn't repeat the formation energies.", "On lattice sites, a larger slab moved those differences in rev-vdW-DF2 by a mean 0.11 eV (13% of their mean size) and at most 0.53 eV, in 18 cases, and the formation energies by a mean 0.09 eV (5% of their mean size) and at most 0.59 eV, in 20 cases.", "Between the atoms, a larger slab moved those differences in rev-vdW-DF2 by a mean 0.08 eV (4% of their mean size) and at most 0.37 eV, in 9 cases, and the formation energies by a mean 0.05 eV (4% of their mean size) and at most 0.20 eV, in 9 cases.", "With three times the starts, on the same potential, 1 of 119 states and 1 of 15 tops were new or over 0.05 eV lower."], "states": {"on the face": {"formation_energy_eV": {"from": "½ H2, in the gas", "rev-vdW-DF2": -0.29, "RPBE": -0.13, "BEEF-vdW": -0.12, "r²SCAN+rVV10": -0.3, "range": "0.18 eV, 86% of their mean size", "signs": "agree"}, "in_rev-vdW-DF2": {"depth_Å": -1.76, "height_over_the_clean_face's_outermost_atoms_Å": 1.71, "nearest_neighbours_Å": {"Mo": [1.76]}, "bader_charge_e": -0.33, "largest_move_of_a_film_atom_Å": 0.04, "strain_energy_of_the_film_without_its_guests_on_the_structures_mesh_eV": 0.02, "wavenumbers_cm-1": "235 325 1662", "it_and_its_neighbours_Å": "H 0.00 0.00 1.71; Mo 0.05 0.02 -0.06"}}, "shallow": {"formation_energy_eV": {"from": "½ H2, in the gas", "rev-vdW-DF2": 0.82, "RPBE": 0.98, "BEEF-vdW": 1.05, "r²SCAN+rVV10": 0.88, "range": "0.23 eV, 25% of their mean size", "signs": "agree"}, "energy_over_that_on_the_face_eV": {"rev-vdW-DF2": 1.11, "RPBE": 1.11, "BEEF-vdW": 1.17, "r²SCAN+rVV10": 1.18, "range": "0.07 eV, 6% of their mean size", "signs": "agree"}, "in_rev-vdW-DF2": {"depth_Å": 0.59, "height_over_the_clean_face's_outermost_atoms_Å": -0.7, "nearest_neighbours_Å": {"Si": [1.72, 1.72], "Mo": [1.75]}, "bader_charge_e": -0.6, "largest_move_of_a_film_atom_Å": 0.52, "strain_energy_of_the_film_without_its_guests_on_the_structures_mesh_eV": 0.51, "wavenumbers_cm-1": "558 1271 1588", "it_and_its_neighbours_Å": "H 0.00 0.00 -0.70; Si -0.64 1.11 0.43; Si 0.19 -0.33 -2.38; Mo 0.82 -1.43 -0.12"}}, "deep": {"formation_energy_eV": {"from": "½ H2, in the gas", "rev-vdW-DF2": 0.96, "RPBE": 1.11, "BEEF-vdW": 1.19, "r²SCAN+rVV10": 1.02, "range": "0.23 eV, 21% of their mean size", "signs": "agree"}, "energy_over_that_on_the_face_eV": {"rev-vdW-DF2": 1.25, "RPBE": 1.24, "BEEF-vdW": 1.31, "r²SCAN+rVV10": 1.32, "range": "0.08 eV, 6% of their mean size", "signs": "agree"}, "in_rev-vdW-DF2": {"depth_Å": 3.09, "height_over_the_clean_face's_outermost_atoms_Å": -3.37, "nearest_neighbours_Å": {"Si": [1.79, 1.86], "Mo": [1.84, 1.85]}, "bader_charge_e": -0.54, "largest_move_of_a_film_atom_Å": 0.21, "strain_energy_of_the_film_without_its_guests_on_the_structures_mesh_eV": 0.31, "wavenumbers_cm-1": "876 1138 1323", "it_and_its_neighbours_Å": "H 0.00 0.00 -3.37; Si -0.79 -0.98 -2.09; Mo 0.58 1.38 -2.29; Mo -1.39 0.25 -4.56; Si 1.34 0.27 -4.63"}}}, "barriers": {"rates": "By transition-state theory for one atom, at kT/h over the highest in free energy of the top and the two states, with no tunnelling or count of equivalent paths. Only that atom vibrates, harmonically and as in rev-vdW-DF2, with modes under 50 cm⁻¹ raised to that. At a top it has the two modes across its own motion.", "°C": [200, 300, 400], "from the face to the shallow state": {"route": "PET-MAD's route has 1 saddle.", "inward": {"barrier_eV": {"rev-vdW-DF2": 1.31, "RPBE": 1.29, "BEEF-vdW": 1.38, "r²SCAN+rVV10": 1.39, "range": "0.10 eV, 7% of their mean size"}, "rev-vdW-DF2_zero_point_change_to_the_top_eV": 0.04, "rev-vdW-DF2_prefactor_at_300_°C_per_s": "3.3e+12", "log10_rate_constant_per_s": {"rev-vdW-DF2": [-1.9, 0.6, 2.4], "RPBE": [-1.7, 0.8, 2.5], "BEEF-vdW": [-2.6, 0.1, 1.9], "r²SCAN+rVV10": [-2.7, 0.0, 1.8], "range": [1.0, 0.8, 0.7]}}, "outward": {"barrier_eV": {"rev-vdW-DF2": 0.21, "RPBE": 0.18, "BEEF-vdW": 0.2, "r²SCAN+rVV10": 0.21, "range": "0.03 eV, 15% of their mean size"}, "rev-vdW-DF2_zero_point_change_to_the_top_eV": -0.03, "rev-vdW-DF2_prefactor_at_300_°C_per_s": "9.5e+12", "log10_rate_constant_per_s": {"rev-vdW-DF2": [11.1, 11.5, 11.7], "RPBE": [11.3, 11.7, 11.9], "BEEF-vdW": [11.1, 11.5, 11.7], "r²SCAN+rVV10": [11.1, 11.5, 11.7], "range": [0.2, 0.2, 0.2]}}, "top_in_rev-vdW-DF2": {"depth_Å": -0.11, "height_over_the_clean_face's_outermost_atoms_Å": -0.19, "nearest_neighbours_Å": {"Si": [1.66, 1.79], "Mo": [1.7]}, "bader_charge_e": -0.62, "largest_move_of_a_film_atom_Å": 0.43, "strain_energy_of_the_film_without_its_guests_on_the_structures_mesh_eV": 0.45, "wavenumbers_cm-1": "928 1939", "it_and_its_neighbours_Å": "H 0.00 0.00 -0.19; Si -1.31 0.92 0.25; Mo 0.22 -1.69 -0.13; Si 1.65 0.66 0.03"}, "minima_on_its_two_sides_in_rev-vdW-DF2": {"outer": {"is": "on the face", "depth_Å": -1.76, "eV_against_the_top_on_the_structures_mesh": -1.29}, "inner": {"is": "shallow", "depth_Å": 0.58, "eV_against_the_top_on_the_structures_mesh": -0.21}}}, "from the shallow state to the deep state": {"route": "PET-MAD's route has 3 saddles, of which DFT tried the highest 3.", "inward": {"barrier_eV": {"rev-vdW-DF2": 0.58, "RPBE": 0.58, "BEEF-vdW": 0.59, "r²SCAN+rVV10": 0.6, "range": "0.02 eV, 3% of their mean size"}, "rev-vdW-DF2_zero_point_change_to_the_top_eV": 0.0, "rev-vdW-DF2_prefactor_at_300_°C_per_s": "8.7e+12", "log10_rate_constant_per_s": {"rev-vdW-DF2": [6.7, 7.8, 8.6], "RPBE": [6.7, 7.8, 8.6], "BEEF-vdW": [6.6, 7.8, 8.6], "r²SCAN+rVV10": [6.5, 7.7, 8.5], "range": [0.2, 0.1, 0.1]}}, "outward": {"barrier_eV": {"rev-vdW-DF2": 0.44, "RPBE": 0.45, "BEEF-vdW": 0.45, "r²SCAN+rVV10": 0.46, "range": "0.02 eV, 4% of their mean size"}, "rev-vdW-DF2_zero_point_change_to_the_top_eV": 0.0, "rev-vdW-DF2_prefactor_at_300_°C_per_s": "9.9e+12", "log10_rate_constant_per_s": {"rev-vdW-DF2": [8.2, 9.1, 9.7], "RPBE": [8.1, 9.0, 9.6], "BEEF-vdW": [8.1, 9.0, 9.6], "r²SCAN+rVV10": [8.0, 8.9, 9.5], "range": [0.2, 0.2, 0.2]}}, "top_in_rev-vdW-DF2": {"depth_Å": 1.95, "height_over_the_clean_face's_outermost_atoms_Å": -2.16, "nearest_neighbours_Å": {"Si": [1.62, 1.64], "Mo": [1.71]}, "bader_charge_e": -0.71, "largest_move_of_a_film_atom_Å": 0.2, "strain_energy_of_the_film_without_its_guests_on_the_structures_mesh_eV": 0.45, "wavenumbers_cm-1": "1575 1823", "it_and_its_neighbours_Å": "H 0.00 0.00 -2.16; Si -1.46 0.68 -2.26; Si 1.49 0.67 -2.25; Mo 0.01 -1.70 -2.31"}, "minima_on_its_two_sides_in_rev-vdW-DF2": {"outer": {"is": "shallow", "depth_Å": 0.88, "eV_against_the_top_on_the_structures_mesh": -0.53}, "inner": {"is": "deep", "depth_Å": 3.12, "eV_against_the_top_on_the_structures_mesh": -0.44}}}}, "run_times": ["rev-vdW-DF2 single points on a crystal at several volumes in VASP (3 atoms): 444 s on 16 vCPUs (AMD EPYC).", "RPBE single points on a crystal at several volumes in VASP (3 atoms): 72 s on 16 vCPUs (AMD EPYC).", "BEEF-vdW single points on a crystal at several volumes in VASP (3 atoms): 454 s on 16 vCPUs (AMD EPYC).", "r²SCAN+rVV10 single points on a crystal at several volumes in VASP (3 atoms): 568 s on 16 vCPUs (AMD EPYC).", "a search with the learned potential PET-MAD, 6 runs (54 to 55 atoms): 16 to 2,003 s each on 16 vCPUs (AMD EPYC, Intel Xeon).", "rev-vdW-DF2 relaxation of a slab in VASP, with the learned potential PET-MAD choosing the steps, 13 runs (54 to 55 atoms): 353 to 1,277 s each on 16 vCPUs (AMD EPYC, Intel Xeon).", "rev-vdW-DF2 single point on a slab in VASP, with Bader's charges by critic2, 8 runs (54 to 55 atoms): 416 to 774 s each on 16 vCPUs (AMD EPYC, Intel Xeon).", "RPBE, BEEF-vdW and r²SCAN+rVV10 single points on a slab in VASP, 6 runs (54 to 55 atoms): 1,911 to 2,631 s each on 16 vCPUs (AMD EPYC, Intel Xeon).", "rev-vdW-DF2 test for spin in VASP (54 atoms): 5,185 s on 16 vCPUs (AMD EPYC).", "rev-vdW-DF2 test for spin, force constants of a guest, and single point without it in VASP, 6 runs (55 atoms): 1,795 to 5,692 s each on 16 vCPUs (AMD EPYC, Intel Xeon).", "rev-vdW-DF2 search for a saddle in VASP, with the learned potential PET-MAD choosing the steps, 4 runs (55 atoms): 821 to 1,646 s each on 16 vCPUs (AMD EPYC).", "rev-vdW-DF2 relaxations from a saddle's two sides in VASP, with the learned potential PET-MAD choosing the steps, 2 runs (55 atoms): 1,412 to 1,635 s each on 16 vCPUs (AMD EPYC, Intel Xeon).", "rev-vdW-DF2 relaxation of a molecule, and its single points in four functionals, in VASP (2 atoms): 132 s on 16 vCPUs (AMD EPYC)."]}